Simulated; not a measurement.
{"formula": "HoB6O9(OH)3", "space_group": "R3c", "property": "band gap", "method": {"name": "HSE06, without phonons or spin–orbit coupling", "program": "our DFT code"}, "notes": ["HSE06's band edges were sought on its k-mesh, at points where the ground state's bands lie at or near their edges, and where its own levels pointed to a narrower gap. So a place that symmetry doesn't fix is usually taken from those bands, and is only rough.", "Real 4f levels can lie within the gap, and absorb light below it.", "Coordinates of k are in the reciprocal axes of the conventional cell.", "The remaining notes are on the crystal's structure and ground state.", "Ho is calculated as trivalent, with its 4f electrons held in the core, so their moment and levels are left out. Its PAW file is pslibrary's, regenerated with an added f projector that was set by agreement with VASP."], "values": {"band_gap_eV": 7.97, "gap_type": "indirect, but nearly direct", "valence_top_at": "near k = (0.15, 0.15, 0)", "conduction_bottom_at": "Γ", "least_direct_gap_eV": 7.98, "least_direct_gap_at": "Γ"}, "structure": {"cell": {"a": 8.386, "c": 20.508}, "sites": [["Ho", "6a", 0, 0, 0.0006], ["H", "18b", 0.0941, 0.5392, 0.0532], ["B", "18b", 0.0048, 0.2958, 0.583], ["B", "18b", 0.0996, 0.4216, 0.8006], ["O", "18b", 0.059, 0.2314, 0.926], ["O", "18b", 0.0877, 0.2232, 0.0823], ["O", "18b", 0.0895, 0.3456, 0.1845], ["O", "18b", 0.1348, 0.3341, 0.3006]], "relaxed_in": "r²SCAN", "starting_structure": "a guess, made by putting other elements into another crystal's structure, and relaxing or resizing it with learned potentials"}, "ground_state": {"method": "r²SCAN", "program": "our DFT code", "energy_above_hull_meV_per_atom": 0, "band_gap_eV": 6.77, "magnetic_order_without_4f_moments": "none"}, "notes_on_the_results": {"notes": ["At their nearest, the two edges' k-points lie 0.22 Å⁻¹ apart."], "on_the_method": {"known_error": "In our tests on 19 crystals other than halides to which it gave over 6 eV, HSE06 missed the measured gap, mostly an edge of absorption, by 0.65 eV on average, and was usually too narrow."}}, "run_times": {"this_property": ["Our DFT code, HSE06 single point with band energies (44 atoms, 16 k-points, bands at 3 k-points): 2.4 min on 16 vCPUs (Intel Xeon)."]}}